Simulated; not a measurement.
{"formula": "AgMg2InSe4", "space_group": "Cm", "property": "second-order optical susceptibility", "method": {"name": "r²SCAN perturbation theory to third order, for the electrons at low frequency with the ions held, on the structure from r²SCAN+rVV10", "program": "The DFT code, with our own scripts for the figures over directions", "known_error": "The error of these figures isn't known, since our tests against measurement counted no such run."}, "notes": ["The response has local fields but no excitons, and keeps r²SCAN's own gap, which is about 0.6 eV on its k-mesh, though a mesh can miss the band edges.", "The remaining notes are on the crystal's structure and ground state.", "r²SCAN+rVV10 puts Cu's and Ag's filled d levels too high, so such a compound's gap is typically 0.6 to 1.1 eV too narrow, and can close."], "caution": "Some of these results are doubtful; see the notes after them.", "structure": {"cell": {"a": 15.444, "b": 4.238, "c": 7.34, "beta": 117.11}, "sites": [["Ag", "2a", 0, 0, 0], ["Mg", "2a", 0.2277, 0, 0.5757], ["Mg", "2a", 0.7388, 0, 0.0929], ["In", "2a", 0.4761, 0, 0.52], ["Se", "2a", 0.1876, 0, 0.2022], ["Se", "2a", 0.413, 0, 0.7843], ["Se", "2a", 0.6687, 0, 0.6945], ["Se", "2a", 0.9296, 0, 0.2799]], "relaxed_in": "r²SCAN+rVV10", "starting_structure": "a calculated one, made by putting other elements into a structure from the Materials Project or the Crystallography Open Database and relaxing it with the learned potential PET-OMat"}, "values": {"powder_d_pm_per_V": null, "largest_d_with_pump_and_harmonic_polarised_alike_pm_per_V": null}, "ground_state": {"method": "r²SCAN+rVV10", "program": "dft", "energy_above_hull_meV_per_atom": 36, "magnetic_order": "none"}, "notes_on_the_results": {"notes": ["This run failed a check, so its figures are only in these notes, as calculated, and aren't given as values. In r²SCAN+rVV10 the least direct gap is only 0.60 eV, under our limit of 0.7 eV, below which a response of third order depends strongly on the gap, and may not be converged.", "d = χ⁽²⁾/2 in pm/V, with x along a, y along b and z normal to both: d₁₂ = +48.4, d₁₁ = +16.2, d₃₂ = −12.4, d₃₃ = −12.3, d₁₃ = +5.86, d₃₁ = +1.95, and symmetry gives the rest.", "Kurtz and Perry's root mean square over orientations, as for a powder, is 36.0 pm/V. With the pump and its harmonic polarised alike, d reaches 60.8 pm/V, at θ = 82° from z and φ = 127° from x.", "The electrons' refractive index at low frequency is 2.392 for light polarised at θ = 57° from z and φ = 0° from x; 2.443 at θ = 33° from z and φ = 180° from x; 2.464 along b (x lies along a, and z is normal to a and b). Miller's ratio, the powder's d over the cube of the mean susceptibility of 4.92, is 0.302 pm/V. The run bounds its own numerical error at 0.19 pm/V in an entry of d."]}, "run_times": {"this_property": ["r²SCAN DFPT Raman tensors and χ⁽²⁾ with their ground state (8 atoms, 108 k-points, 600-point k-mesh for the density and further k-points of its own for the field's response): 10 min on 16 vCPUs (AMD EPYC)."]}}